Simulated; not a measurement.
{"property": "capture of carriers at a defect's level", "host": "α-Al₂O₃", "formula": "Al2O3", "space_group": "R-3c", "defect": "an interstitial Co", "symbol": "Co_i", "level": "(+3/+2)", "method": "Every value is calculated by DFT, and not measured, in our plane-wave PAW DFT code. Each is under its method's name: the screened hybrid HSE06; DD-r²SCAN, which is r²SCAN with a share of 1/ε∞ = 0.322 of unscreened exact exchange; the middle-range hybrid HISS; or plain r²SCAN, whose gap is too narrow. The cell has 190 sites, on r²SCAN's lattice, with one mean-value k-point and smooth cutoffs centred on 510 eV (HSE06 and HISS) and 540 eV (DD-r²SCAN and r²SCAN). Each charge's start came from a search of many sites, shapes and spins in r²SCAN and HSE06. HSE06 relaxed those starts. To find two states that a downhill path joins, one charge's structure is then given the other charge and relaxed. Each method relaxed both states at those spins, and followed each along the line through the minima, with closed shells kept unpolarised. Lower electronic states were searched for at both minima's structures, and not at the other points. The points take a looser SCF tolerance than the default, which moved a test's energy by under 0.2 meV. Where the carrier leaves its orbital on the defect, the difference of the two curves is extended as a straight line. Levels have Kumagai and Oba's correction (Phys. Rev. B 89, 195205), and count from that method's own band edges. The ions beyond the cell are added, as a second vibration that a point charge displaces, to the relaxation energies, Huang–Rhys factors, light, barriers and cross-sections. Cross-sections follow Alkauskas, Yan and Van de Walle (Phys. Rev. B 90, 075202), on each method's anharmonic curves. All take HSE06's electron–phonon coupling with the bands within 26 meV of the edge, uncorrected for the cell's charge, and a point charge's Sommerfeld factor at HSE06's harmonic mean mass. That analysis is by our own code. There is no spin–orbit coupling, dispersion term, vibrational entropy or narrowing of the gap by vibrations.", "lab_check": {"result": "This kind missed most of the marks that were set before it was compared with measurements. Only its levels passed. The figures are HSE06's, mostly for Si, Ge and GaN, and no gate oxide or silicon nitride was checked.", "levels": "Passed in HSE06 and DD-r²SCAN, and missed in the other two. 55 of 57 were found, and missed by 0.13 eV on average (10% of the gap), and by up to 0.67. DD-r²SCAN's missed by 0.13, HISS's by 0.18 and r²SCAN's by 0.28. Differences within a host missed by 0.14 eV, which is 90% of their mean size, though those over 0.2 eV had the right sign in 93% of pairs. The only three in oxides (Ga₂O₃ and ZnO) were all about 0.4 eV too shallow (34 to 71% of their depth). HSE06's gaps of GaN and AlN are 8% too narrow, and the other hybrids' 5 to 16% too wide. Oxides' gaps may be further off.", "relaxation_energies": "Missed. 20 were too large by 0.17 eV on average (53% of the measured mean), as an offset and not a factor, and the other hybrids' were larger still. In GaN about 0.07 eV of that comes from how the measured ones are defined. Changes within a host were good to 28%, and those over 0.1 eV had the right sign in 96% of pairs. Ten phonon energies were 37% too low, largely as they leave out the ions beyond the cell.", "light": "Missed. All 16 energies were too low, by 0.45 eV on average (17%; DD-r²SCAN's missed by 12% and HISS's by 11%) and by up to 1.3 in ZnO, though changes over 0.2 eV within a host all had the right sign. Ten widths in GaN were within 11% on average, but their order was unreliable.", "cross_sections": "Missed badly. 30 of 44 got a value. The 16 that release under three times their relaxation energy were off by a median factor of 10, and by up to 10⁵. The other 14 were off by a median factor of about 6,000, and by up to 10¹⁰ or more, nearly all too low, as were all 7 at attractive centres.", "barriers": "Missed. The cross-sections' own had a value for only 11, which missed by 0.02 eV on average, or as much as their size. Of the 16 classical barriers on the curves, 8 were under 0.1 eV, and the rest were 0.12 to 2.3 eV. So a high barrier or a small cross-section here doesn't show that the real capture is slow."}, "known_error": "A random sample, of 69 levels of 25 defects, was repeated in HSE06 in a cell about twice as large, at one k-point. In gaps over 2 eV the levels moved by 0.3% of the gap on average, the relaxation energies by 1.5% of their mean and the barriers by 5% of theirs. In narrower gaps those were 1.3%, 7% and 27%, the last mostly in a few cases. Cross-sections typically moved under twofold, but at worst by over 10⁵ (in Ge). By the later, fuller set of those repeats, about one in nine distances between the minima, and one in seven Huang–Rhys factors, moved by 10% or more. Searching 26 crossings in all coordinates changed their barriers by about 20% of their mean, and lowered 5 by over 0.1 eV. In a small cell, VASP's HSE06 repeated 172 sums of the two relaxation energies to 0.3% of their mean in the wider gaps, and to 0.5% in the narrower. In one more it ended in another electronic state, and was 55% higher. A barrier that rests on an extended curve is rough. Searching 47 defects again, with three times the random moves, found a state that was over 0.1 eV lower at 5 of their 154 stable charges (3%), all in oxides.", "definitions": "Q is the mass-weighted distance along the straight line from the higher charge's minimum (x = 0) to the lower's (x = 1). A charge's relaxation energy is its energy at the other's structure above its own minimum. Its phonon energy is from the cell's curvature along Q about that minimum, and its Huang–Rhys factor counts the phonons in its relaxation. A barrier on the curves is the least classical energy at which the two states meet, with the carrier at its band's edge. Tunnelling or a crossing off the line can make a real activation energy far lower, and a repulsive centre's field adds to it. Marcus's is (released − λ)²/4λ, for the mean relaxation energy λ, where the two are within twofold. A capture is inverted if it releases more than the final charge's relaxation energy. Light's energies are vertical ones, between the level and that band's edge. They're given where they lie in the gap and both charges keep the carrier on the defect, and don't show that it glows. A width is at half height, for a Gaussian. It takes one vibration along the line for all those in the cell, and so is narrower than they would give wherever soft and stiff ones both take part. A cross-section is for direct capture by many phonons alone, into one final structure, and is the coefficient over √(3kT/m), with the density-of-states mass. It leaves out capture through excited or hydrogen-like states, other vibrations, Auger capture and light, so a real one can be far larger. The carrier is taken to be in its band, though many oxides trap holes by themselves. A host's atom between the sites, with an empty site beside it, has sometimes just swung aside by about 1 Å, with its bonds whole. A small v is a vacancy.", "notes_with_values_in_HSE06_unless_they_name_another_method": ["Some of these results are doubtful; see the notes after them."], "band_gap_eV": {"HSE06": 8.11, "DD-r²SCAN": 10.15, "HISS": 9.45, "r²SCAN": 7.15}, "level_above_valence_band_eV": {"HSE06": 2.21, "DD-r²SCAN": 2.89, "HISS": 2.58, "r²SCAN": 1.76}, "distance_between_the_minima_u½Å": {"HSE06": 1.36, "DD-r²SCAN": 1.37, "HISS": 1.38, "r²SCAN": 1.34}, "longest_move_of_an_atom_Å": {"HSE06": 0.16, "DD-r²SCAN": 0.14, "HISS": 0.16, "r²SCAN": 0.16}, "part_of_each_relaxation_energy_from_ions_beyond_the_cell_eV": 0.39, "states": [{"charge": 3, "net_spin_μB": 0, "structure_in_HSE06": "One Co lies between the sites, with 6 O at 1.87 Å and 2 Al at 2.27 Å.", "relaxation_energy_eV": {"HSE06": 1.5, "DD-r²SCAN": 1.64, "HISS": 1.61, "r²SCAN": 1.4}, "phonon_energy_meV": {"HSE06": 74, "DD-r²SCAN": 77, "HISS": 76, "r²SCAN": 72}, "Huang_Rhys_factor": {"HSE06": 19.0, "DD-r²SCAN": 20.0, "HISS": 20.0, "r²SCAN": 18.0}}, {"charge": 2, "net_spin_μB": 1, "structure_in_HSE06": "One Co lies between the sites, with 6 O at 1.92 to 2.03 Å and 2 Al at 2.23 Å.", "relaxation_energy_eV": {"HSE06": 1.6, "DD-r²SCAN": 1.75, "HISS": 1.71, "r²SCAN": 1.49}, "phonon_energy_meV": {"HSE06": 73, "DD-r²SCAN": 77, "HISS": 75, "r²SCAN": 71}, "Huang_Rhys_factor": {"HSE06": 20.0, "DD-r²SCAN": 21.0, "HISS": 21.0, "r²SCAN": 19.0}}], "electron_capture": {"reaction": "Co_i(+3) + e⁻ → Co_i(+2)", "centre": "attractive", "energy_released_eV": {"HSE06": 5.91, "DD-r²SCAN": 7.25, "HISS": 6.87, "r²SCAN": 5.39}, "barrier_rests_on_an_extended_curve_in": "HSE06, DD-r²SCAN, HISS and r²SCAN", "barrier_on_the_curves_eV": {"HSE06": "over 2.5", "DD-r²SCAN": "over 2.5", "HISS": "over 2.5", "r²SCAN": "over 2.5"}, "Marcus's_barrier_eV": {"HSE06": "over 2.5", "DD-r²SCAN": "over 2.5", "HISS": "over 2.5", "r²SCAN": "over 2.5"}, "emitted_light_eV": {"HSE06": 4.31, "DD-r²SCAN": 5.51, "HISS": 5.16, "r²SCAN": 3.9}, "its_width_at_0_K_eV": {"HSE06": 0.83, "DD-r²SCAN": 0.92, "HISS": 0.88, "r²SCAN": 0.8}, "absorbed_light_that_frees_the_carrier_eV": {"HSE06": 7.41, "DD-r²SCAN": 8.89, "HISS": 8.48, "r²SCAN": 6.79}, "doubts_on_the_cross_section": "In HSE06 the capture releases over three times its relaxation energy, where one vibration gives far too little, and other routes usually take over. An attractive centre often captures much faster through its hydrogen-like states.", "direct_multiphonon_cross_section_at_300_K_cm²": {"HSE06": "under 1e-24", "DD-r²SCAN": "under 1e-24", "HISS": "under 1e-24", "r²SCAN": "under 1e-24"}, "in_HSE06": {"coupling_eV_per_u½Å": 0.073, "coupling_taken_at": "Co_i(+2)", "Sommerfeld_factor_at_300_K": 30.0}}, "hole_capture": {"reaction": "Co_i(+2) + h⁺ → Co_i(+3)", "centre": "repulsive", "energy_released_eV": {"HSE06": 2.21, "DD-r²SCAN": 2.89, "HISS": 2.58, "r²SCAN": 1.76}, "barrier_on_the_curves_eV": {"HSE06": 0.09, "r²SCAN": 0.03}, "Marcus's_barrier_eV": {"HSE06": 0.07, "DD-r²SCAN": 0.21, "HISS": 0.13, "r²SCAN": 0.02}, "emitted_light_eV": {"HSE06": 0.7, "DD-r²SCAN": 1.26, "HISS": 0.96, "r²SCAN": 0.36}, "its_width_at_0_K_eV": {"DD-r²SCAN": 0.84}, "absorbed_light_that_frees_the_carrier_eV": {"HSE06": 3.8, "DD-r²SCAN": 4.64, "HISS": 4.29, "r²SCAN": 3.25}, "doubts_on_the_cross_section": "The coupling along the line is very weak, as it is where symmetry forbids it, so other vibrations, or a band just past the edge, may carry the capture. A point charge overstates the repulsion of so heavy or weakly screened a carrier.", "direct_multiphonon_cross_section_at_300_K_cm²": {"HSE06": "under 1e-24", "DD-r²SCAN": "under 1e-24", "HISS": "under 1e-24", "r²SCAN": "under 1e-24"}, "in_HSE06": {"coupling_eV_per_u½Å": 0.0, "coupling_taken_at": "Co_i(+3)", "Sommerfeld_factor_at_300_K": 5.9e-06}}, "agreement_between_methods": {"the_level_lies": {"in the gap's lower half": "HSE06, DD-r²SCAN, HISS and r²SCAN"}, "the_lower_barrier_on_the_curves_is": {"the hole's": "HSE06, DD-r²SCAN, HISS and r²SCAN"}, "the_electron's_capture_is": {"inverted": "HSE06, DD-r²SCAN, HISS and r²SCAN"}, "the_hole's_capture_is": {"inverted": "HSE06, DD-r²SCAN, HISS and r²SCAN"}, "range_of_λ_among_the_hybrids_as_percent_of_its_mean": 9}, "atoms_in_HSE06": {"orbital_that_takes_the_carrier": "By Löwdin's projections at x = 0.5 and one k-point, which can make like atoms differ, it has 65% on Co1 (mostly d), 10% on O4 (mostly p) and 10% on O6 (mostly p), and 0% on the half of the atoms that is furthest from the defect.", "bonds_and_near_distances_that_change_most_Å_from_+3_to_+2": ["O4–Al5 2.162 → 1.990", "O6–Al4 2.162 → 1.990", "O4–Co1 1.869 → 2.031", "O6–Co1 1.869 → 2.031", "O1–Al6 2.162 → 2.068", "O5–Al3 2.162 → 2.068"], "columns": "atom | place at x = 0, in Å from the defect's middle | move to x = 1, in Å | moments at x = 0 and 1, in μB | Bader charges likewise", "nearest_atoms": ["Co1 | 0.00 0.00 0.00 | 0.00 0.00 0.00 | 0.00 0.86 | 1.36 1.07", "O1 | -1.55 -0.03 -1.05 | -0.05 -0.03 -0.02 | 0.00 0.00 | -1.54 -1.61", "O2 | -0.80 1.32 1.05 | -0.04 0.03 0.02 | 0.00 0.00 | -1.54 -1.61", "O3 | 0.80 -1.32 -1.05 | 0.04 -0.03 -0.02 | 0.00 0.00 | -1.54 -1.61", "O4 | 0.74 1.36 -1.05 | 0.04 0.13 -0.10 | 0.00 0.06 | -1.54 -1.66", "O5 | 1.55 0.03 1.05 | 0.05 0.03 0.02 | 0.00 0.00 | -1.54 -1.61", "O6 | -0.74 -1.36 1.05 | -0.03 -0.13 0.09 | 0.00 0.06 | -1.54 -1.66", "Al1 | 0.00 0.00 2.27 | -0.01 -0.02 -0.04 | 0.00 0.00 | 2.58 2.58", "Al2 | 0.00 0.00 -2.27 | 0.01 0.02 0.03 | 0.00 0.00 | 2.58 2.58", "Al3 | 2.41 1.43 2.46 | -0.02 -0.02 -0.03 | 0.00 0.00 | 2.59 2.59", "Al4 | 0.03 -2.80 2.46 | -0.03 0.02 -0.02 | 0.00 0.00 | 2.59 2.59", "Al5 | -0.03 2.80 -2.46 | 0.03 -0.02 0.02 | 0.00 0.00 | 2.59 2.59", "Al6 | -2.41 -1.43 -2.46 | 0.02 0.02 0.03 | 0.00 0.00 | 2.59 2.59"]}, "curves_in_HSE06": {"columns": "x | Q in u½Å | the cell's energy in eV above its own minimum, of Co_i(+3) | of Co_i(+2). Brackets mark a point that the curve leaves out, as one charge's electrons are changing their state there or before it, and a dash one that wasn't obtained.", "points": ["-1.36 | -1.84 | 2.624 | –", "-1.02 | -1.39 | 1.420 | –", "-0.69 | -0.94 | 0.616 | –", "-0.35 | -0.47 | 0.151 | (1.992)", "0.00 | 0.00 | 0.000 | 1.202", "0.25 | 0.34 | 0.074 | 0.674", "0.50 | 0.68 | 0.288 | 0.297", "0.75 | 1.02 | 0.636 | 0.074", "1.00 | 1.36 | 1.110 | 0.000", "1.34 | 1.83 | 1.963 | 0.139", "1.72 | 2.33 | 3.136 | 0.601", "2.09 | 2.84 | 4.576 | 1.405", "2.48 | 3.37 | 6.312 | 2.611"]}, "host_crystal": {"primitive_cell_Å": ["-4.7596 0.0000 0.0000", "2.3798 -4.1219 0.0000", "-2.3798 1.3740 4.3321"], "supercell_matrix": [[-2, -3, -1], [0, 2, -1], [3, 0, -1]], "nearest_image_Å": 12.7, "means_over_directions_in_r²SCAN": {"optical_permittivity": 3.1, "static_permittivity": 10.1, "mean_longitudinal_optical_phonon_meV": 108}, "masses_of_one_band_and_valley_in_HSE06": {"electron": {"density_of_states": 0.38, "harmonic_mean": 0.38}, "hole": {"density_of_states": 2.1, "harmonic_mean": 0.9}}}, "notes_on_the_results": {"notes_with_values_in_HSE06_unless_they_name_another_method": ["At the other charge's structure Co_i(+3) has a lower electronic state than the one whose values are given: by 0.06 eV in DD-r²SCAN (net spin 0 μB).", "This Co_i(+2) lies 0.14 eV above the lowest that was found at that charge, which has a net spin of 3 μB against this one's 1. The level between the two charges' lowest states is at 2.07 eV from the valence band's edge.", "At its own structure Co_i(+2) has a lower electronic state than the one whose values are given: by 0.32 eV in DD-r²SCAN (net spin 3 μB).", "At the other charge's structure Co_i(+2) has a lower electronic state than the one whose values are given: by 0.12 eV in DD-r²SCAN (net spin 3 μB).", "One carrier changes the net spin by only 1 μB, so no single capture joins the two charges' lowest states."]}, "run_times": ["HSE06 relaxation and search for lower electronic states in our DFT code, 4 runs (191 atoms): 28 to 60 s each on one H100.", "HSE06 in our DFT code: both charges' relaxations, the points of both curves, and the searches for lower electronic states (191 atoms): 254 s on one H100.", "HSE06 relaxation of the perfect supercell, and band edges in the primitive cell, in our DFT code (190 atoms): 22 s on one H200.", "HSE06 electron–phonon couplings with the band edges in our DFT code (191 atoms): 123 s on one H100.", "DD-r²SCAN in our DFT code: both charges' relaxations, the points of both curves, and the searches for lower electronic states (191 atoms): 396 s on one H100.", "DD-r²SCAN relaxation of the perfect supercell, and band edges in the primitive cell, in our DFT code (190 atoms): 14 s on one H200.", "HISS in our DFT code: both charges' relaxations, the points of both curves, and the searches for lower electronic states (191 atoms): 306 s on one H100.", "HISS relaxation of the perfect supercell, and band edges in the primitive cell, in our DFT code (190 atoms): 28 s on one H200.", "r²SCAN in our DFT code: both charges' relaxations, the points of both curves, and the searches for lower electronic states (191 atoms): 4,065 s on 32 vCPUs (Intel Xeon).", "r²SCAN relaxation of the perfect supercell, and band edges in the primitive cell, in our DFT code (190 atoms): 12 s on 32 vCPUs (AMD EPYC)."]}